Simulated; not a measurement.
{"formula": "SiC", "crystal": "3C-SiC", "space_group": "F-43m", "property": "how much a point defect lowers the lattice thermal conductivity", "of": {"defect": "N between the atoms", "charge": 1, "unpaired_electrons": 2, "masses_amu": {"N": 14.0}, "1e20_per_cm3_as_percent_of_the_atoms": 0.1}, "series": ["Defects between the atoms in 3C-SiC, at a charge of +1, as scatterers of heat", "N between the atoms in 3C-SiC, at each charge, as a scatterer of heat", "N between the atoms in different crystals, at a charge of +1, as a scatterer of heat"], "method": {"programs": "VASP 6.6.1 for the forces, phono3py 4.13 for three-phonon scattering and the Boltzmann equation, FourPhonon 1.3 for four-phonon scattering, and our own scripts for the sum over the three lowest branches, isotope scattering (by Tamura's formula), relaxations, force constants and T-matrix", "steps": ["The defect's spin and starting structure were taken from a separate search of ours in VASP, among several structures. By that search's energies in r²SCAN, set against HSE06's band edges, this is its stable charge for Fermi levels from 0.92 to 1.25 eV above the valence-band top, in a gap of 2.23 eV.", "It was relaxed in r²SCAN in supercells of 64 and 216 sites, and from r²SCAN's structure in HSE06 and in PBEsol in 64, each at that method's own lattice constants, in a uniform background charge, with its spin held. Since one k-point can distort a defect in the small supercell, r²SCAN relaxed it there with 4 symmetric ones, and the force that one alone then leaves was taken out of the other two methods' relaxations. Its distances and stretching constants are given for the large supercell in r²SCAN, and for the small one in the other two. ", "In each of those, force constants were calculated for the guest and its first neighbours, and for any far-moved or spin-bearing atoms and their neighbours, by moves of ±0.02 Å, with symmetry used for equivalent atoms. In r²SCAN's small supercell that was done for the nearest 16 atoms, out to about the second neighbours, and every method takes the outer ones' part from there. HSE06 and PBEsol take the change from the small supercell to the large one from r²SCAN. Further out, to about 8 Å, the change in the force constants comes from the defect's strain and the pure crystal's third-order constants.", "Each phonon's rate of scattering is the T-matrix's, which holds to all orders for one defect in an endless crystal (after Mingo and others, 2010). It's averaged over the defect's orientations, multiplied by the concentration, and added to the phonon's other rates. A rate that is given for a frequency is a weighted mean over the phonons within about 12% of it, each scaled to it as the fourth power (or within about 20% and as the square, for the pure crystal's). So near a sharp resonance it can be far from the rate at that very frequency. Mass and bonds interfere, so their separate parts don't add up to the whole. A resonance here is a frequency at which one scattering channel's phase shift rises through an odd multiple of π/2, where that channel scatters as strongly as it can. It may be sharp or very broad, and is counted only if the shift goes on by at least 0.1π before it falls back. The shifts are found with the crystal's spectrum smoothed over about 0.2% of its highest frequency, so a resonance that needs a sharper feature of that spectrum, such as a flat band's edge, isn't counted. In 200 tests on coarser grids of frequencies and wavevectors, 96% gave the same result within 3%. In the others the lowest resonance moved by up to 60%, or was found on only one grid.", "The pure crystal was relaxed in each method, at 0 K and with no thermal expansion. HSE06's was relaxed in r²SCAN with the hybrid's change in the forces and stress added, as found in a supercell of 64 atoms.", "Its harmonic force constants come from moving each atom by ±0.02 Å, in r²SCAN in a supercell of 216 atoms. HSE06's and PBEsol's are those, plus the method's own difference from r²SCAN in 64 atoms. Each supercell has one k-point, away from Γ, and a cutoff of 420 eV. The dipoles' long-range part has VASP's Born charges in PBEsol, and the electronic permittivity in r²SCAN from our DFT code. It's multiplied by 1.02 in HSE06 and 0.92 in PBEsol, as fitted to their distant force constants.", "Its third- and fourth-order constants were fitted to the forces in small, randomly shaken supercells, in r²SCAN and in PBEsol. HSE06 has no fit of its own. It takes r²SCAN's, with the third order multiplied by 1.02, the ratio of the two methods' cubic forces in one shaken supercell.", "The conductivity is the lattice's alone, with three-phonon, four-phonon and natural isotope scattering, and is a mean over directions unless one is named. Relaxation times were summed over a mesh of 29,791 wavevectors, except in the three lowest branches, which our own script summed over 6,000 distinct ones that crowd towards Γ. There the three- and four-phonon rates are interpolated, with the three-phonon ones near Γ calculated on meshes two and four times as fine. For longer waves than were calculated, both are taken to fall as the square of the frequency. What the full solution of the Boltzmann equation adds to the relaxation times' result was taken from a mesh of 9,261 wavevectors, and the tunnelling between branches was added."], "known_error": "This method missed our pass mark against measurements at 300 K. For 11 impurities that give few free carriers, r²SCAN's added thermal resistivity is typically off by a factor of 1.6, either way, where the mark was 1.5. The worst three are off by 2.5 to 3, and the conductivity itself typically by 22%. Of 21 pairs of their samples that differ clearly, 15 are in the right order. A twelfth impurity gave no result. No interstitial is in that check. It's much worse for dopants that give free carriers. For five in Si, 3C-SiC and GaN, the measured added resistivity is typically four times r²SCAN's, and can be far more, probably because the carriers' own scattering is left out. So these values aren't those of a crystal with that many free carriers. The change in the force constants is cut off beyond the nearest atoms, in every method alike. Against r²SCAN's own forces for a frozen sound wave, on ten dopants, that put the bonds' part of the scattering off by about 10% in the middle of the acoustic band, and by a typical factor of 1.5 (2.7 at worst) at the lowest frequencies tested, either way. Against published calculations of 12 defects, r²SCAN's added resistivity is within 40% for nine. For three shallow dopants it's about two to four times smaller than theirs, which we haven't explained."}, "results": {"r²SCAN": {"mean_conductivity_at_300_K_without_free_carriers_W_per_m_K": {"pure": 477, "1e17 per cm³": 476, "1e18 per cm³": 468, "1e19 per cm³": 411, "1e20 per cm³": 249, "1e21 per cm³": 103}, "defects_per_cm3_that_lower_it_by": {"a tenth": 6.6e+18, "half": 1.1e+20}, "with_1e20_defects_per_cm3": {"fall_at_300_K_percent": 48, "added_thermal_resistivity_at_300_K_m_K_per_kW": 1.9, "conductivity_at_300_K_with_part_of_the_scattering_W_per_m_K": {"the change of the bonds alone, as if the guest had no mass": 272}, "other_conductivities_W_per_m_K": {"at 200 K": {"pure": 921, "with_defects": 381}, "at 400 K": {"pure": 317, "with_defects": 189}, "at 600 K": {"pure": 190, "with_defects": 130}, "with boundaries that limit free paths to 20 nm, at 300 K": {"pure": 37.9, "with_defects": 31.0}, "with boundaries that limit free paths to 100 nm, at 300 K": {"pure": 115, "with_defects": 70.4}, "with boundaries that limit free paths to 1000 nm, at 300 K": {"pure": 282, "with_defects": 129}}, "below_which_half_of_the_heat_is_carried_by_relaxation_times_at_300_K": {"frequency_THz": {"pure": 5.7}, "free_path_nm": {"pure": 470}}, "mean_scattering_rates_of_phonons_at_300_K_per_ns": {"2 THz": {"by_the_defects": 0.21, "by_their_bonds_alone": 0.18, "in_the_pure_crystal": 1.9}, "3 THz": {"by_the_defects": 1.3, "by_their_bonds_alone": 1.1, "in_the_pure_crystal": 9.2}, "4 THz": {"by_the_defects": 5.9, "by_their_bonds_alone": 4.7, "in_the_pure_crystal": 8.1}, "6 THz": {"by_the_defects": 90, "by_their_bonds_alone": 58, "in_the_pure_crystal": 25}, "8 THz": {"by_the_defects": 130, "by_their_bonds_alone": 96, "in_the_pure_crystal": 28}, "12 THz": {"by_the_defects": 65, "by_their_bonds_alone": 43, "in_the_pure_crystal": 100}}}, "lowest_resonance": {"frequency_THz": 6.8}, "the_guest's_neighbours": [{"to": "1 C", "distance_Å": 1.33, "stretching_constant_eV_per_Å2": 42.6}, {"to": "2 Si", "distance_Å": 1.76, "stretching_constant_eV_per_Å2": 14.5}], "principal_stiffnesses_against_moving_that_atom_alone_eV_per_Å2": {"N": [8.3, 30.2, 52.9]}}, "HSE06": {"mean_conductivity_at_300_K_without_free_carriers_W_per_m_K": {"pure": 517, "1e17 per cm³": 516, "1e18 per cm³": 505, "1e19 per cm³": 432, "1e20 per cm³": 247, "1e21 per cm³": 95.8}, "defects_per_cm3_that_lower_it_by": {"a tenth": 5.2e+18, "half": 8.7e+19}, "with_1e20_defects_per_cm3": {"fall_at_300_K_percent": 52, "added_thermal_resistivity_at_300_K_m_K_per_kW": 2.1, "conductivity_at_300_K_with_part_of_the_scattering_W_per_m_K": {"the change of the bonds alone, as if the guest had no mass": 271}, "other_conductivities_W_per_m_K": {"at 200 K": {"pure": 986, "with_defects": 365}, "at 400 K": {"pure": 344, "with_defects": 190}, "at 600 K": {"pure": 207, "with_defects": 134}, "with boundaries that limit free paths to 20 nm, at 300 K": {"pure": 39.1, "with_defects": 31.9}, "with boundaries that limit free paths to 100 nm, at 300 K": {"pure": 121, "with_defects": 72.4}, "with boundaries that limit free paths to 1000 nm, at 300 K": {"pure": 305, "with_defects": 130}}, "below_which_half_of_the_heat_is_carried_by_relaxation_times_at_300_K": {"frequency_THz": {"pure": 5.8}, "free_path_nm": {"pure": 510}}, "mean_scattering_rates_of_phonons_at_300_K_per_ns": {"2 THz": {"by_the_defects": 0.27, "by_their_bonds_alone": 0.24, "in_the_pure_crystal": 1.9}, "3 THz": {"by_the_defects": 1.8, "by_their_bonds_alone": 1.5, "in_the_pure_crystal": 8.5}, "4 THz": {"by_the_defects": 8.9, "by_their_bonds_alone": 7.0, "in_the_pure_crystal": 7.4}, "6 THz": {"by_the_defects": 130, "by_their_bonds_alone": 100, "in_the_pure_crystal": 22}, "8 THz": {"by_the_defects": 120, "by_their_bonds_alone": 89, "in_the_pure_crystal": 28}, "12 THz": {"by_the_defects": 65, "by_their_bonds_alone": 41, "in_the_pure_crystal": 91}}}, "lowest_resonance": {"frequency_THz": 6.2}, "the_guest's_neighbours": [{"to": "1 C", "distance_Å": 1.32, "stretching_constant_eV_per_Å2": 46.3}, {"to": "2 Si", "distance_Å": 1.76, "stretching_constant_eV_per_Å2": 15.1}], "principal_stiffnesses_against_moving_that_atom_alone_eV_per_Å2": {"N": [8.0, 30.1, 56.3]}}, "PBEsol": {"mean_conductivity_at_300_K_without_free_carriers_W_per_m_K": {"pure": 463, "1e17 per cm³": 461, "1e18 per cm³": 447, "1e19 per cm³": 367, "1e20 per cm³": 197, "1e21 per cm³": 68.3}, "defects_per_cm3_that_lower_it_by": {"a tenth": 3.5e+18, "half": 6.4e+19}, "with_1e20_defects_per_cm3": {"fall_at_300_K_percent": 57, "added_thermal_resistivity_at_300_K_m_K_per_kW": 2.9, "conductivity_at_300_K_with_part_of_the_scattering_W_per_m_K": {"the change of the bonds alone, as if the guest had no mass": 218}, "other_conductivities_W_per_m_K": {"at 200 K": {"pure": 892, "with_defects": 278}, "at 400 K": {"pure": 306, "with_defects": 155}, "at 600 K": {"pure": 182, "with_defects": 110}, "with boundaries that limit free paths to 20 nm, at 300 K": {"pure": 37.5, "with_defects": 30.6}, "with boundaries that limit free paths to 100 nm, at 300 K": {"pure": 113, "with_defects": 67.6}, "with boundaries that limit free paths to 1000 nm, at 300 K": {"pure": 279, "with_defects": 112}}, "below_which_half_of_the_heat_is_carried_by_relaxation_times_at_300_K": {"frequency_THz": {"pure": 5.5}, "free_path_nm": {"pure": 510}}, "mean_scattering_rates_of_phonons_at_300_K_per_ns": {"2 THz": {"by_the_defects": 0.68, "by_their_bonds_alone": 0.63, "in_the_pure_crystal": 2.6}, "3 THz": {"by_the_defects": 6.0, "by_their_bonds_alone": 5.0, "in_the_pure_crystal": 8.7}, "4 THz": {"by_the_defects": 62, "by_their_bonds_alone": 40, "in_the_pure_crystal": 7.2}, "6 THz": {"by_the_defects": 87, "by_their_bonds_alone": 86, "in_the_pure_crystal": 25}, "8 THz": {"by_the_defects": 110, "by_their_bonds_alone": 75, "in_the_pure_crystal": 32}, "12 THz": {"by_the_defects": 61, "by_their_bonds_alone": 33, "in_the_pure_crystal": 100}}}, "lowest_resonance": {"frequency_THz": 4.7}, "the_guest's_neighbours": [{"to": "1 C", "distance_Å": 1.33, "stretching_constant_eV_per_Å2": 42.1}, {"to": "2 Si", "distance_Å": 1.76, "stretching_constant_eV_per_Å2": 14.4}], "principal_stiffnesses_against_moving_that_atom_alone_eV_per_Å2": {"N": [6.8, 28.7, 50.9]}}}, "agreement": "At 300 K, 1e20 of these defects per cm³ lower the mean conductivity by 48% in r²SCAN, 52% in HSE06 and 57% in PBEsol. So the methods roughly agree on the added resistivity, whose largest value is 1.51 times the smallest. The lowest resonance is at 6.8 THz in r²SCAN, 6.2 THz in HSE06 and 4.7 THz in PBEsol.", "structure": {"host": {"cell_in_Å": {"r²SCAN": {"a": 4.354}, "HSE06": {"a": 4.344}, "PBEsol": {"a": 4.358}}, "sites_in_r²SCAN": [["Si", "4a", 0.0, 0.0, 0.0], ["C", "4c", 0.25, 0.25, 0.25]], "starting_structure": "a measured one from the Crystallography Open Database"}, "the_guest's_place_in_r²SCAN_as_fractions_of_the_cell": [0.25, 0.75, 0.578], "nearby_atoms_in_r²SCAN_in_Å_from_the_guest_with_x_along_a_and_y_in_the_plane_of_a_and_b": [["N", 0.0, 0.0, 0.0], ["C", 0.0, 0.0, 1.33], ["Si", -1.18, -1.18, -0.57], ["Si", 1.18, 1.18, -0.57], ["Si", -1.19, 1.19, 2.05], ["Si", 1.19, -1.19, 2.05], ["C", -2.23, 0.01, -1.51], ["C", -0.01, 2.23, -1.51], ["C", 0.01, -2.23, -1.51], ["C", 2.23, -0.01, -1.51], ["Si", -1.1, 1.1, -2.57], ["Si", 1.1, -1.1, -2.57], ["C", 2.13, 2.13, 0.73], ["C", -2.13, -2.13, 0.73], ["C", -2.16, 2.15, 0.76], ["C", 2.15, -2.16, 0.76]]}, "notes": {"on all the methods": ["These values are for this defect alone, spread at random, with no clusters or precipitates. The higher concentrations may be far more than the crystal can dissolve.", "A charged defect comes with free carriers or with other defects that balance its charge, and their own scattering is left out, as is any heat that carriers conduct. For a shallow dopant, the free carriers can scatter more than the dopant does.", "The charge's pull on the ions is included only within the supercell. In 16 tests in r²SCAN, carrying it on to 11 Å by Coulomb's law typically raised the added resistivity by about 10% (from −4 to +21%), so it's probably a little low here, unless other charges screen that pull. The rates at the lowest frequencies typically rose by half, and at most nearly threefold, while some others fell. In 56 more tests it moved the lowest resonance by over 10% in about a tenth, and at most by a factor of two.", "Scattering by the defect's spin, or by its hopping between equivalent distortions, is left out.", "Spin–orbit coupling is left out.", "In r²SCAN, the added resistivity at 1e20 per cm³ changes by 4.5% without the finest mesh of wavevectors, by relaxation times, and by 0.12% if the second neighbours' own force constants come from the strain alone.", "In the small supercell, one k-point leaves a force of up to 0.10 eV/Å in r²SCAN on the structure that was relaxed with several. So the defect feels its periodic images strongly there, and the other methods' differences from r²SCAN are less sure.", "The pure crystal's own force constants and scattering rates were calculated once beforehand, in 93 core-hours, which the runs below leave out.", "VASP prints its BRMIX warning once in a charged cell's first, rough run, since that starts from neutral atoms' density. That one is harmless."]}, "run_times": ["r²SCAN relaxation in VASP, 2 runs (65 to 217 atoms): 442 to 1,939 s each on 32 vCPUs (Intel Xeon).", "r²SCAN relaxation in VASP (65 atoms): 98 s on 16 vCPUs (AMD EPYC).", "r²SCAN force constants in VASP, 2 runs (65 atoms): 445 to 1,178 s each on 16 vCPUs (AMD EPYC, Intel Xeon).", "the change in the force constants, and the supercell's stability, 4 runs: 1 to 2 s each on 4 vCPUs (AMD EPYC, Intel Xeon).", "r²SCAN force constants in VASP, 4 runs (217 atoms): 1,491 to 2,007 s each on 32 vCPUs (AMD EPYC, Intel Xeon).", "the T-matrix, and the Boltzmann equation in phono3py, 3 runs: 306 to 341 s each on 16 vCPUs (Intel Xeon).", "the scattering's phase shifts, for any resonances, 3 runs: 48 to 72 s each on 16 vCPUs (AMD EPYC, Intel Xeon).", "HSE06 relaxation in VASP (65 atoms): 364 s on 16 vCPUs (AMD EPYC).", "HSE06 single point, with the orbitals' phases, in VASP (65 atoms): 165 s on 16 vCPUs (Intel Xeon).", "HSE06 force constants in VASP, 2 runs (65 atoms): 563 to 1,724 s each on 16 vCPUs (AMD EPYC).", "PBEsol relaxation in VASP (65 atoms): 88 s on 16 vCPUs (Intel Xeon).", "PBEsol force constants in VASP (65 atoms): 503 s on 16 vCPUs (Intel Xeon)."]}